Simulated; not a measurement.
{"formula": "In2Te3", "space_group": "Imm2", "property": "the gap and the moments in a hybrid functional", "method": {"name": "a hybrid functional, starting from the crystal as relaxed in r²SCAN+rVV10", "program": "dft", "settings": {"hybrid": "r2SCANh"}, "run_in": "r²SCANh", "as_run": ["The DFT code calculated the crystal as relaxed in r²SCAN+rVV10, with no atom moved, in r²SCANh, which has 10% exact exchange at every range, with the rest of exchange and correlation from r²SCAN."], "in_general": "Bands and any moments are made self-consistent in the hybrid from the ground state's magnetic order, with atoms held and without spin–orbit coupling. The less a crystal screens, the more exact exchange it needs. In our tests against 125 nonmagnetic solids' measured gaps, HSE06 was mostly nearer where PBE0 gave under 5 eV, which averaged 0.5 too wide. PBE0 was nearer above. Beyond 6.5 eV both fell short. The DFT code gives the levels and the moments, and our own scripts find the band edges among them.", "caveats": ["Spin–orbit coupling, which is left out, may narrow this gap. In our tests on 257 tellurides, pooled over methods from PBE and r²SCAN to hybrids and G₀W₀, it took 0.2 eV off the gap in the median, and up to 0.6.", "The real crystal is zinc blende with a third of its In sites empty, at random or in a large superstructure. This is a small ordered model of it, in Imm2."]}, "notes": ["The DFT code calculated the crystal as relaxed in r²SCAN+rVV10, with no atom moved, in r²SCANh, which has 10% exact exchange at every range, with the rest of exchange and correlation from r²SCAN."], "structure": {"cell": {"a": 4.377, "b": 13.18, "c": 6.246}, "sites": [["In", "4d", 0, 0.16, 0], ["Te", "2a", 0, 0, 0.2784], ["Te", "4d", 0, 0.3502, 0.2086]], "relaxed_in": "r²SCAN+rVV10", "starting_structure": "a calculated one from the Materials Project"}, "values": {"band_gap_by_r²SCANh_in_eV": 1.05}, "notes_on_the_results": {"notes": ["Band gap (r²SCANh): 1.05 eV, indirect, from the zone-boundary point k = (0, 1, 0) to Γ. The least direct gap is 1.10 eV, at Γ. Spin–orbit coupling, which is left out, may narrow this gap. In our tests on 257 tellurides, pooled over methods from PBE and r²SCAN to hybrids and G₀W₀, it took 0.2 eV off the gap in the median, and up to 0.6. r²SCAN+rVV10's own gap is 0.56 eV, and its least direct gap is 0.61 eV. Here k is in the reciprocal axes of the conventional cell."]}, "run_times": {"this_calculation": ["r²SCANh single point (5 atoms, 72 k-points): 38 s on 16 vCPUs (Intel Xeon).", "r²SCANh single point with band energies (5 atoms, 72 k-points, bands at 3 k-points): 98 s on 16 vCPUs (Intel Xeon).", "Together these used 36 vCPU-minutes."]}}